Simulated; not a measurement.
{"material": "amorphous Ta₆₅Al₁₉Si₁₆ oxide", "family": "optical oxide films and glasses", "design": {"base": "Ta", "second": "Si", "second_percent": 16, "third": "Al", "third_percent": 19, "fourth": null, "fourth_percent": 0}, "nominal_atomic_percent": {"Al": 5.88, "O": 69.04, "Si": 4.95, "Ta": 20.12}, "method": "One cell of this glass, which learned potentials quenched from the melt and DFT then relaxed. One cell's values scatter about the glass's. Springs kept the hot anions from pairing. So fast a quench leaves more disorder than a real glass has, and the composition may really crystallise or unmix. VASP then calculated the cells in r²SCAN+rVV10 at one k-point, without spin. A cell counts as relaxed if no force is over 0.15 eV/Å. A learned potential proposes how the ions follow a strain or a field, and directions in which it slides are pinned. That can leave one cell's modulus a fifth too high. The moduli are Voigt's averages, an upper bound. Neighbours are counted within 1.32 times the cation's usual distance to its three nearest anions, and their means are over the cations. The mean bond length averages each kind of bond's median. The formation energy is from the elements' crystals and molecules, whose runs had their own cutoff and k-meshes, with no correction. The electrons' responses are plain r²SCAN's. The spectrum is of independent electrons on a finer mesh, with the empty bands raised by HSE06's shift. Tauc's line is fitted where α is 30,000 to 200,000 per cm, and no gap is given where it ends well below the cells' lowest transitions. The index is at 633 nm, from ε∞ in a finite field, with that spectrum's dispersion.", "check_against_measurements": {"summary": "Against measurements on dense films and bulk glasses of oxides and oxynitrides, this method's mean error, and its root-mean-square error in a change, were: density 1% low and 5% (45 cases); Young's modulus 18% low and 21% (29 cases); index 1% high and 3% (34 cases); dielectric constant κ 3% low and 37% (76 cases); Tauc gap 13% low and 23% (31 cases, and 1 with no value). Over amorphous materials of all sorts, they were 1% high and 2% for 50 bond lengths, and 1% high and 13% for 53 coordination numbers. No formation energy or thermal conductivity was compared.", "properties": {"density": {"bar": "met", "least_change_taken_as_resolved": "12%"}, "Young's modulus": {"bar": "missed, with an error in a change of 21% (23% among films), against a bar of 11% and 64% for predicting no change", "least_change_taken_as_resolved": "26%"}, "refractive index": {"bar": "missed, with an error in a change of 4.1% among films, against a bar of 3.5% and 19% for predicting no change", "least_change_taken_as_resolved": "7%"}, "dielectric constant κ": {"bar": "missed, with an error in a change of 37% (45% among films), against a bar of 15% and 90% for predicting no change", "least_change_taken_as_resolved": "57%"}, "Tauc gap": {"bar": "missed, with an error in a change of 23%, against a bar of 9% and 39% for predicting no change", "least_change_taken_as_resolved": "26%"}, "mean bond length": {"bar": "missed, with an error in a change of 2.7% among films, against a bar of 2% and 22% for predicting no change", "least_change_taken_as_resolved": "4%"}, "mean coordination number": {"bar": "missed, with an error in a change of 13% (15% among films), against a bar of 10% and 69% for predicting no change", "least_change_taken_as_resolved": "17%"}}}, "atoms_in_the_cell": {"Al": 6, "O": 69, "Si": 5, "Ta": 20}, "density_g_per_cm3": 5.974, "youngs_modulus_gpa": 93.56, "mean_coordination": 5.032, "mean_bond_length_angstrom": 1.87, "formation_energy_ev_per_atom": -3.025, "static_dielectric_constant": 10.73, "refractive_index": 1.907, "tauc_gap_ev": 4.935, "bulk_modulus_gpa": 60.409, "shear_modulus_gpa": 37.669, "electronic_dielectric_constant": 3.518, "hse06_gap_between_levels_at_gamma_ev": 5.146, "failures": [], "structure_from_the_learned_potential": {"cubic_cell_side_angstrom": 11.255, "positions_angstrom": {"Al": [[9.622, 0.32, 7.369], [8.85, 3.426, 6.928], [10.215, 5.956, 10.708], [9.007, 3.581, 0.531], [1.429, 1.738, 3.409], [4.123, 0.513, 4.33]], "O": [[9.176, 8.045, 6.409], [9.65, 6.733, 4.066], [0.229, 5.915, 6.408], [3.776, 1.896, 5.314], [9.325, 4.017, 2.184], [4.104, 2.513, 10.626], [1.403, 1.707, 9.492], [10.251, 0.654, 8.952], [1.116, 2.371, 4.993], [5.499, 3.045, 1.835], [3.575, 11.157, 10.297], [5.585, 0.425, 0.951], [2.854, 0.667, 3.089], [1.807, 5.645, 3.138], [1.518, 7.584, 4.754], [5.806, 0.74, 3.83], [5.723, 10.186, 9.165], [1.711, 10.267, 5.36], [7.319, 8.317, 4.776], [2.514, 5.818, 8.235], [4.021, 6.822, 2.03], [3.564, 10.007, 1.35], [4.826, 8.292, 11.152], [6.034, 0.561, 6.537], [3.61, 2.836, 7.939], [1.334, 9.057, 2.689], [8.031, 4.46, 8.113], [1.376, 7.765, 9.759], [10.702, 9.275, 4.591], [6.389, 7.873, 1.955], [10.693, 0.185, 6.023], [7.0, 9.738, 11.088], [1.643, 7.075, 1.037], [0.634, 8.29, 7.069], [8.534, 10.139, 7.619], [0.393, 0.25, 3.4], [7.8, 2.344, 0.787], [2.551, 4.24, 6.163], [10.515, 7.559, 0.051], [3.621, 8.97, 7.385], [9.111, 9.451, 10.053], [1.221, 0.847, 0.73], [7.496, 5.768, 3.187], [6.264, 3.854, 10.166], [9.02, 8.58, 2.036], [10.61, 3.371, 7.053], [10.247, 2.707, 10.909], [1.332, 3.078, 2.276], [7.9, 1.949, 3.687], [10.711, 5.964, 9.025], [3.914, 6.935, 5.986], [5.701, 5.816, 0.284], [4.979, 4.154, 6.25], [8.396, 4.083, 5.371], [7.502, 7.328, 9.356], [10.911, 4.461, 4.302], [8.121, 10.529, 5.196], [3.16, 4.597, 0.588], [8.642, 5.1, 10.822], [3.68, 0.338, 7.859], [5.496, 5.874, 8.393], [8.48, 1.671, 6.697], [4.273, 10.333, 5.401], [0.042, 4.961, 0.431], [6.579, 8.969, 7.132], [7.868, 11.057, 1.923], [1.009, 9.611, 0.247], [3.689, 8.493, 3.896], [10.045, 11.232, 0.461]], "Si": [[3.752, 3.071, 6.329], [0.219, 10.702, 4.846], [7.941, 9.14, 6.176], [0.801, 8.04, 0.006], [5.203, 7.195, 1.026]], "Ta": [[8.762, 9.916, 0.71], [1.532, 4.735, 1.511], [9.087, 4.812, 3.821], [7.807, 7.608, 3.161], [3.206, 1.517, 9.3], [0.598, 3.954, 5.816], [2.904, 8.795, 5.585], [0.895, 6.798, 8.226], [1.845, 10.616, 1.727], [4.93, 10.353, 7.298], [2.399, 7.475, 2.883], [11.073, 1.142, 10.563], [7.319, 0.922, 5.2], [6.838, 1.428, 2.065], [7.094, 5.355, 9.4], [7.507, 9.187, 9.146], [10.808, 7.626, 5.492], [4.939, 3.917, 0.332], [4.087, 5.608, 7.166], [4.923, 10.239, 11.2]]}}, "structure_relaxed_by_dft": {"cubic_cell_side_angstrom": 11.178, "positions_angstrom": {"Al": [[9.728, 0.225, 7.435], [8.75, 3.236, 7.134], [10.113, 6.005, 10.533], [8.894, 3.522, 0.397], [1.47, 1.842, 3.216], [4.137, 0.578, 4.322]], "O": [[9.206, 8.041, 6.311], [9.741, 6.86, 3.88], [0.241, 5.93, 6.263], [3.561, 1.838, 5.35], [9.214, 4.016, 2.037], [4.173, 2.303, 10.635], [1.422, 1.814, 9.51], [10.494, 0.332, 8.982], [0.981, 2.611, 4.702], [5.436, 3.079, 1.89], [3.472, 10.949, 10.223], [5.446, 0.4, 0.949], [2.926, 0.746, 3.016], [1.672, 5.656, 2.993], [1.507, 7.556, 4.588], [5.83, 0.989, 3.89], [5.691, 10.137, 9.103], [1.791, 10.304, 5.238], [7.4, 8.407, 4.675], [2.442, 5.758, 8.297], [4.049, 6.642, 2.024], [3.569, 9.813, 1.409], [4.854, 8.142, 11.124], [5.982, 0.76, 6.534], [3.684, 2.837, 7.98], [1.269, 8.994, 2.6], [7.987, 4.502, 8.066], [1.363, 7.9, 9.593], [10.648, 9.363, 4.54], [6.522, 7.485, 1.959], [10.739, 0.322, 6.022], [6.928, 9.682, 11.052], [1.744, 7.1, 0.881], [0.945, 8.298, 6.839], [8.626, 9.995, 7.624], [0.458, 0.34, 3.345], [7.652, 2.313, 0.708], [2.381, 4.135, 6.294], [10.475, 7.564, 0.05], [3.682, 8.906, 7.323], [9.06, 9.448, 10.068], [1.286, 0.926, 0.811], [7.473, 5.52, 3.657], [6.211, 3.738, 9.994], [8.955, 8.513, 2.059], [10.521, 3.325, 7.128], [10.092, 2.62, 10.687], [1.374, 3.162, 2.066], [7.959, 2.089, 3.489], [10.563, 6.16, 8.844], [3.705, 6.849, 5.955], [5.746, 5.698, 0.172], [4.824, 4.134, 6.13], [7.854, 3.233, 5.583], [7.437, 7.309, 9.323], [10.156, 4.333, 4.589], [8.088, 10.697, 5.291], [3.188, 4.598, 0.354], [8.575, 5.092, 10.705], [3.628, 0.325, 7.782], [5.408, 5.858, 8.323], [8.499, 1.486, 7.136], [4.329, 10.282, 5.332], [0.069, 4.962, 0.206], [6.601, 9.013, 7.045], [7.733, 10.976, 2.001], [1.02, 9.679, 0.197], [3.671, 8.432, 3.867], [9.98, 0.024, 0.628]], "Si": [[3.64, 3.023, 6.354], [0.277, 10.748, 4.807], [8.001, 9.2, 6.121], [0.817, 8.098, 11.116], [5.263, 7.014, 1.041]], "Ta": [[8.688, 9.861, 0.79], [1.556, 4.815, 1.291], [8.548, 3.979, 3.757], [7.932, 7.391, 3.255], [3.191, 1.455, 9.271], [0.434, 3.991, 5.808], [2.848, 8.746, 5.56], [0.928, 6.868, 8.102], [1.877, 10.562, 1.755], [4.938, 10.313, 7.214], [2.418, 7.446, 2.786], [11.057, 1.076, 10.579], [7.328, 1.234, 5.363], [6.685, 1.393, 2.009], [6.98, 5.343, 9.355], [7.48, 9.157, 9.107], [10.757, 7.616, 5.26], [4.929, 3.818, 0.282], [3.967, 5.538, 7.146], [4.866, 10.077, 11.119]]}}, "run_times": ["melt and quench on the learned potential PET-MAD-S 1.6 (with VASP's single points, to correct its pressure), 6 runs (100 to 101 atoms): 4,908 to 7,292 s each on 4 vCPUs (AMD EPYC).", "r²SCAN+rVV10 relaxation in VASP, 6 runs (100 to 101 atoms): 441 to 2,310 s each on 16 vCPUs (AMD EPYC, Intel Xeon).", "r²SCAN response to a field in VASP, 4 runs (100 atoms): 1,139 to 2,702 s each on 16 vCPUs (AMD EPYC, Intel Xeon).", "r²SCAN+rVV10 force constants in VASP, 4 runs (100 atoms): 452 to 895 s each on 16 vCPUs (AMD EPYC).", "r²SCAN+rVV10 elastic constants in VASP, 6 runs (100 to 101 atoms): 1,150 to 1,983 s each on 16 vCPUs (AMD EPYC).", "HSE06 levels in VASP, 4 runs (100 atoms): 178 to 291 s each on 16 vCPUs (AMD EPYC, Intel Xeon).", "r²SCAN optical spectrum in VASP, 4 runs (100 atoms): 595 to 1,136 s each on 16 vCPUs (AMD EPYC, Intel Xeon)."]}